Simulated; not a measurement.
{"formula": "BaYbMnSe3", "space_group": "Cmcm", "property": "altermagnetism and spin splitting", "method": {"name": "r²SCAN+rVV10", "program": "dft", "known_error": "Its classing of a given order agreed with a second analysis for all 137 antiferromagnets in our tests, so it is as sure as the calculated order and structure."}, "notes": ["In the calculated order, spins are opposed in all of the Mn–Mn pairs at 4.24 Å and in none at 5.44 Å. The real crystal's pattern can be another.", "The values leave out spin–orbit coupling.", "The remaining notes are on the crystal's structure and ground state.", "r²SCAN binds trivalent Yb too weakly, by about 0.6 eV for each Yb atom beyond its usual error, and divalent YbCl₂ by 0.4, in our tests against measurement.", "r²SCAN+rVV10 can give a metal moments that are too large, or that the real one lacks, and can choose the wrong order."], "caution": "The crystal's structure or ground state is in some doubt; see the notes after the results.", "values": {"is_altermagnet": false, "largest_spin_moment_within_a_sphere_μB": 4.06}, "structure": {"cell": {"a": 4.239, "b": 14.118, "c": 10.73}, "sites": [["Ba", "4c", 0, 0.2526, 0.25], ["Yb", "4a", 0, 0, 0], ["Mn", "4c", 0, 0.531, 0.25], ["Se", "4c", 0, 0.9303, 0.25], ["Se", "8f", 0, 0.3647, 0.5635]], "relaxed_in": "r²SCAN+rVV10", "starting_structure": "a calculated one from the Open Quantum Materials Database"}, "ground_state": {"method": "r²SCAN+rVV10", "program": "dft", "energy_above_hull_meV_per_atom": 10, "magnetic_order": "antiferromagnetic"}, "notes_on_the_results": {"notes": ["It isn't an altermagnet, since a translation takes one spin's atoms to the other's, which makes the two spins' bands the same at every k-point. None of the orders that were searched is one.", "The remaining notes are on the crystal's structure and ground state.", "r²SCAN puts ytterbium's filled 4f states too high, which often closes a gap. In that functional the crystal's electrons nearly fill whole bands, so the real one may well be a semiconductor.", "Spin–orbit coupling takes the ground state's density of states at the Fermi level from 0.17 to 0.00 per eV per atom."]}}